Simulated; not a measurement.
{"formula": "K3SrCe2S6", "space_group": "C2/m", "property": "magnetic moments under pressure", "method": {"name": "r²SCAN+rVV10, from cells of slightly less and more volume with the shape and atoms relaxed, at 0 K", "program": "dft", "known_error": "In our tests of r²SCAN on three strongly magnetic metals, the net moment's fall with pressure was within 12% of the measured one in two of them, but three times too small in YFe₂, and in 29 crystals whose d ln m/d ln V was 1 or more, another meta-GGA found no magnetic order in half, and typically differed by a factor of two in the rest."}, "notes": ["The remaining notes are on the crystal's structure and ground state.", "r²SCAN leaves the 4f electron of trivalent Ce at the Fermi level, which can make an insulator a metal. A partly filled 4f shell has several states in r²SCAN, and a calculation can end in one that is up to 0.1 eV per atom above the lowest.", "r²SCAN+rVV10 can give a metal moments that are too large, or that the real one lacks, and can choose the wrong order."], "caution": "The crystal's structure or ground state is in some doubt; see the notes after the results.", "structure": {"cell": {"a": 7.283, "b": 12.611, "c": 7.639, "beta": 108.6}, "sites": [["K", "2a", 0, 0, 0], ["K", "4g", 0, 0.3378, 0], ["Sr", "2d", 0, 0.5, 0.5], ["Ce", "4h", 0, 0.1673, 0.5], ["S", "4i", 0.2178, 0, 0.7084], ["S", "8j", 0.2458, 0.3238, 0.709]], "relaxed_in": "r²SCAN+rVV10", "starting_structure": "a calculated one from the Alexandria database"}, "values": {"log_moment_slope_with_log_volume": 0.29, "hydrostatic_bulk_modulus_GPa": 41.2}, "ground_state": {"method": "r²SCAN+rVV10", "program": "dft", "energy_above_hull_meV_per_atom": 0, "magnetic_order": "antiferromagnetic", "kind_of_order_is_decided_in_this_method": false}, "notes_on_the_results": {"notes": ["With 2% less and more volume (steps of 0.02 in ln V), and the shape and atoms relaxed, in the same magnetic order, the pressure changes by +0.86 and −0.78 GPa, which is a bulk modulus of 41.2 GPa. Each 1% of volume changes a by 0.27%, b by 0.28% and c by 0.44%, and the angles too.", "The integral of the spin density's size, which is 0.11 μB per atom, changes by −0.58% when squeezed and by +0.59% when stretched, so d ln m/d ln V is 0.29.", "The remaining notes are on the crystal's structure and ground state.", "The magnetic order is undecided, since the states that were compared may fill their orbitals differently.", "The ground state's Fermi level lies less than 0.1 eV above a gap of about 1.3 eV, with 2 electrons between them for every 24 atoms, and less than 0.1 eV below a gap of about 0.6 eV, with 2 holes between them for every 24 atoms."]}, "run_times": {"this_property": ["r²SCAN+rVV10 relaxation in a fixed cell, 9 runs (24 atoms, 140 k-points, spin-polarised): from 5.2 min (2 steps) to 12 min (5 steps) on 16 vCPUs (Intel Xeon), summing to 90 min."]}}